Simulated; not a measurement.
{"formula": "Sn2WF8", "space_group": "C2/m", "property": "orbital make-up of the electronic states", "method": {"name": "r²SCAN+U+rVV10 (U = 3 eV on W), with Löwdin's projections of the states", "program": "our DFT code", "known_error": "In our tests on eleven compounds of Cr to Ni, VASP's U, which acts on other orbitals than our DFT code's, gave the d states 1 to 9 points more of the valence edge, in one made the lowest empty state another band's, and moved the d states' centre up by up to 0.4 eV and the anion's p down by up to 0.6 in the five where those were compared, while another choice of orbitals often changes a share by 10 to 60% of itself."}, "notes": ["Our DFT code projects the states on free atoms' orbitals, made orthogonal by Löwdin's method, and our own script averages over energy, so counts and shares are approximate.", "A shell's centre is the mean energy of the middle 80% of its filled states, over all its element's atoms, and its marks are the means around their 10% and 90% points. Its count includes its share of the bonds, so a formally empty shell has one too.", "What a shell has below the lowest energy that is counted, as in the 2s bands of N, O and F, is left out, so its count can be short.", "Energies are from the valence-band top, and states are counted down to −12 eV, or −17 for Sn 5s. A shell may have gaps between its marks, so its centre is a mean and needn't be a level. Weight in a distant band can pull a mark far out, and the centre too.", "The U lowers the filled states of the shell that it acts on and raises the empty ones, so these figures depend on its size.", "The shares of the highest filled and the lowest empty state are means over any states that are degenerate with them. Those within 0.3 eV can differ, since a flatter band nearby can outweigh that state.", "The rest of the states lies in shells that aren't named, such as most elements' outer s, or in no orbital, as between the atoms. Most metals' empty p shells aren't projected on, so their neighbours' counts and shares take in part of that weight.", "These states are calculated without spin–orbit coupling, which would split Sn 5p and W 5d.", "The remaining notes are on the crystal's structure and ground state.", "The magnetic orders were compared without spin–orbit coupling, which is strong on W, and can change which is lowest.", "r²SCAN+U+rVV10 can choose the wrong magnetic order, or give one to a crystal that really has none."], "caution": "The crystal's structure or ground state is in some doubt; see the notes after the results.", "values": {"filled_shells": {"Sn 5s": {"electrons_per_atom": 1.7, "centre_eV": -3.69, "lower_mark_eV": -8.2, "upper_mark_eV": -1.0}, "Sn 5p": {"electrons_per_atom": 0.8, "centre_eV": -4.35, "lower_mark_eV": -7.0, "upper_mark_eV": -1.0}, "W 5d": {"electrons_per_atom": 3.3, "centre_eV": -3.97, "lower_mark_eV": -7.3, "upper_mark_eV": -0.1}, "F 2p": {"electrons_per_atom": 5.6, "centre_eV": -5.07, "lower_mark_eV": -7.1, "upper_mark_eV": -3.6}}, "shares_within_0.3_eV_of_the_valence_band_top_percent": {"W 5d": 61, "F 2p": 33, "Sn 5s": 2, "Sn 5p": 2, "the rest": 2}, "shares_within_0.3_eV_of_the_conduction_band_bottom_percent": {"W 5d": 77, "F 2p": 17, "Sn 5p": 2, "the rest": 3}, "shares_of_the_highest_filled_state_percent": {"W 5d": 52, "F 2p": 34, "Sn 5s": 9, "Sn 5p": 3, "the rest": 1}, "shares_of_the_lowest_empty_state_percent": {"W 5d": 76, "F 2p": 18, "the rest": 6}, "other_spins_edge_below_the_valence_band_top_eV": 0.75, "other_spins_edge_above_the_conduction_band_bottom_eV": 0.91, "top_and_bottom_have_opposite_spins": false}, "structure": {"cell": {"a": 9.408, "b": 7.469, "c": 5.381, "beta": 106.75}, "sites": [["Sn", "4i", 0.3607, 0, 0.6983], ["W", "2a", 0, 0, 0], ["F", "4i", 0.118, 0, 0.7549], ["F", "4i", 0.3948, 0, 0.1004], ["F", "8j", 0.1236, 0.1962, 0.2049]], "relaxed_in": "r²SCAN+U+rVV10 (U = 3 eV on W)", "starting_structure": "a calculated one from the Alexandria database"}, "ground_state": {"method": "r²SCAN+U+rVV10", "program": "our DFT code", "energy_above_hull_meV_per_atom": 9, "magnetic_order": "ferromagnetic", "kind_of_order_is_decided_in_this_method": false}, "notes_on_the_results": {"notes": ["The remaining notes are on the crystal's structure and ground state.", "The lowest calculated mixture of competing phases rests on the fitted energy of W, with which that metal's compounds are usually off by 0.1 eV for each of its atoms, and seldom by over 0.3. Alloys and other metal-rich compounds of W are left out in r²SCAN+U+rVV10, and one of them might lower the mixture.", "The magnetic order is undecided, since the lowest states are too close to rank with confidence.", "The gap depends on the order: in r²SCAN+U+rVV10 and on the same k-points, another state, with opposed spins and no net moment, has a gap that is 0.09 eV wider.", "The electrons with a U may settle in several states, and this is the lowest that a search found in this cell.", "The gap in r²SCAN+U+rVV10 may be too narrow, but a U on Mo or W can also open a gap in a crystal that is really a metal."]}, "run_times": {"this_property": ["Our DFT code, r²SCAN+U+rVV10 single point with density of states (11 atoms, 5×5×5 k-mesh, 1,100-point k-mesh for the density of states, spin-polarised): 52 s on 16 vCPUs (AMD EPYC)."]}}